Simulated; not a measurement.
{"formula": "Y3BeCrS7", "space_group": "P6_3", "property": "orbital make-up of the electronic states", "method": {"name": "r²SCAN, with Löwdin's projections of the states", "program": "our DFT code", "known_error": "In our tests on 61 crystals, our DFT code and VASP agreed within 0.05 eV on a centre and 1 point on a share nine times in ten, but another choice of orbitals often changes a share by 10 to 60% of itself, and typically moves a centre by 0.1 eV, or by 0.3 for an early metal's d and 0.7 for a metal's p."}, "notes": ["Our DFT code projects the states on free atoms' orbitals, made orthogonal by Löwdin's method, and our own script averages over energy, so counts and shares are approximate.", "A shell's centre is the mean energy of the middle 80% of its filled states, over all its element's atoms, and its marks are the means around their 10% and 90% points. Its count includes its share of the bonds, so a formally empty shell has one too.", "Energies are from the valence-band top, and states are counted down to −17 eV. A shell may have gaps between its marks, so its centre is a mean and needn't be a level. Weight in a distant band can pull a mark far out, and the centre too.", "The shares of the highest filled and the lowest empty state are means over any states that are degenerate with them. Those within 0.3 eV can differ, since a flatter band nearby can outweigh that state.", "The rest of the states lies in shells that aren't named, such as most elements' outer s, or in no orbital, as between the atoms. Most metals' empty p shells aren't projected on, so their neighbours' counts and shares take in part of that weight.", "The d shell of Y is wide enough to take in part of the neighbours' states, so its weight in the filled states can be too high.", "The remaining notes are on the crystal's structure and ground state.", "r²SCAN can choose the wrong magnetic order, or give one to a crystal that really has none."], "caution": "The crystal's structure or ground state is in some doubt; see the notes after the results.", "values": {"filled_shells": {"Y 4d": {"electrons_per_atom": 1.7, "centre_eV": null, "lower_mark_eV": null, "upper_mark_eV": -1.0}, "Cr 3d": {"electrons_per_atom": 4.8, "centre_eV": -2.41, "lower_mark_eV": -5.6, "upper_mark_eV": -0.8}, "S 3p": {"electrons_per_atom": 4.7, "centre_eV": -2.39, "lower_mark_eV": -4.4, "upper_mark_eV": -0.7}}, "shares_within_0.3_eV_of_the_valence_band_top_percent": {"S 3p": 89, "Y 4d": 5, "Cr 3d": 3, "the rest": 4}, "shares_within_0.3_eV_of_the_conduction_band_bottom_percent": {"Cr 3d": 56, "S 3p": 25, "Y 4d": 13, "the rest": 6}, "shares_of_the_highest_filled_state_percent": {"S 3p": 91, "Y 4d": 6, "the rest": 3}, "shares_of_the_lowest_empty_state_percent": {"Cr 3d": 59, "S 3p": 22, "Y 4d": 14, "the rest": 6}}, "structure": {"cell": {"a": 9.592, "c": 6.021}, "sites": [["Y", "6c", 0.1534, 0.3952, 0], ["Be", "2b", "1/3", "2/3", 0.4135], ["Cr", "2a", 0, 0, 0.3311], ["S", "2b", "1/3", "2/3", 0.7634], ["S", "6c", 0.0957, 0.2266, 0.5875], ["S", "6c", 0.1017, 0.5806, 0.279]], "relaxed_in": "r²SCAN", "starting_structure": "a calculated one from the Materials Project"}, "ground_state": {"method": "r²SCAN", "program": "our DFT code", "energy_above_hull_meV_per_atom": 48, "magnetic_order": "antiferromagnetic"}, "notes_on_the_results": {"notes": ["Part of Y 4d lies far down, among the s bands, which pull its lower mark down to −11.8 eV, and can pull its centre too, which comes out at −3.53 eV, so neither is given as a value.", "The remaining notes are on the crystal's structure and ground state.", "Without a U, the gap in r²SCAN of a compound with moments on an open d shell can be several times too narrow."]}, "run_times": {"this_property": ["Our DFT code, r²SCAN single point with density of states (24 atoms, 36 k-points, 441-point k-mesh for the density of states, spin-polarised): 2.0 min on 16 vCPUs (AMD EPYC)."]}}